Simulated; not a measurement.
{"formula": "C21H12F3NO3", "space_group": "P-1", "property": "electric field gradients and quadrupole couplings", "method": {"name": "r²SCAN+rVV10", "program": "dft", "known_error": "In our tests on 74 crystals, 83 quadrupole couplings of various elements lay typically 10% from the measured ones, and within 25% four times in five, though small ones can be far off."}, "notes": ["The gradients are for atoms at rest. Vzz is the tensor's principal value of largest size. A coupling is the size of eQVzz/h, for the isotope's tabulated quadrupole moment Q (Stone, IAEA, INDC(NDS)-0833, 2021). A site's number counts its element's sites in the structure's order.", "Our tests had no ²H, and no ¹⁴N in a molecule. Where water or a CH₃, NH₃ or NH₄ group turns, a measured coupling is an average, and can be far smaller."], "caution": "Some of these results are doubtful; see the notes after them.", "structure": {"cell": {"a": 6.176, "b": 11.113, "c": 12.279, "alpha": 109.19, "beta": 100.32, "gamma": 89.47}, "sites": [["C", "2i", 0.0319, 0.4286, 0.271], ["C", "2i", 0.0456, 0.6382, 0.849], ["C", "2i", 0.0678, 0.258, 0.6908], ["C", "2i", 0.0784, 0.378, 0.0707], ["C", "2i", 0.0871, 0.1865, 0.4807], ["C", "2i", 0.0991, 0.1029, 0.273], ["C", "2i", 0.1059, 0.9631, 0.7511], ["C", "2i", 0.1211, 0.8807, 0.5441], ["C", "2i", 0.1392, 0.8085, 0.3363], ["C", "2i", 0.18, 0.2603, 0.6007], ["C", "2i", 0.1937, 0.1762, 0.3858], ["C", "2i", 0.2145, 0.9541, 0.6604], ["C", "2i", 0.2234, 0.5053, 0.3115], ["C", "2i", 0.2307, 0.8737, 0.4502], ["C", "2i", 0.2445, 0.7157, 0.8777], ["C", "2i", 0.2669, 0.4565, 0.1098], ["C", "2i", 0.2767, 0.6471, 0.6718], ["C", "2i", 0.33, 0.7966, 0.0028], ["C", "2i", 0.3435, 0.5209, 0.2304], ["C", "2i", 0.3552, 0.7204, 0.7934], ["C", "2i", 0.3786, 0.3377, 0.63], ["H", "2i", 0.0264, 0.3302, 0.9773], ["H", "2i", 0.1767, 0.0211, 0.8401], ["H", "2i", 0.1847, 0.0959, 0.2016], ["H", "2i", 0.2216, 0.8048, 0.2646], ["H", "2i", 0.2715, 0.5513, 0.4054], ["H", "2i", 0.2952, 0.3658, 0.8034], ["H", "2i", 0.3511, 0.2263, 0.3997], ["H", "2i", 0.3735, 1.0043, 0.6769], ["H", "2i", 0.3603, 0.4696, 0.0474], ["H", "2i", 0.3916, 0.9227, 0.4708], ["H", "2i", 0.4563, 0.3433, 0.5588], ["H", "2i", 0.5067, 0.7775, 0.8129], ["O", "2i", 0.0808, 0.5781, 0.6451], ["O", "2i", 0.1498, 0.3198, 0.8027], ["O", "2i", 0.3706, 0.6415, 0.5916], ["N", "2i", 0.4631, 0.4028, 0.7393], ["F", "2i", 0.1793, 0.8789, 0.0458], ["F", "2i", 0.3775, 0.7261, 0.0739], ["F", "2i", 0.4863, 0.1333, 0.9855]], "relaxed_in": "r²SCAN+rVV10", "starting_structure": "a measured one from the Crystallography Open Database"}, "values": {"sites": {"C1": {"Vzz_1e21_V_per_m2": -3.79, "asymmetry": 0.38}, "C2": {"Vzz_1e21_V_per_m2": 1.56, "asymmetry": 0.62}, "C3": {"Vzz_1e21_V_per_m2": -3.54, "asymmetry": 0.56}, "C4": {"Vzz_1e21_V_per_m2": 3.05, "asymmetry": 0.35}, "C5": {"Vzz_1e21_V_per_m2": 2.77, "asymmetry": 0.27}, "C6": {"Vzz_1e21_V_per_m2": 2.95, "asymmetry": 0.22}, "C7": {"Vzz_1e21_V_per_m2": 2.8, "asymmetry": 0.15}, "C8": {"Vzz_1e21_V_per_m2": 2.44, "asymmetry": 0.13}, "C9": {"Vzz_1e21_V_per_m2": 2.27, "asymmetry": 0.44}, "C10": {"Vzz_1e21_V_per_m2": 1.03, "asymmetry": 0.12}, "C11": {"Vzz_1e21_V_per_m2": 2.87, "asymmetry": 0.23}, "C12": {"Vzz_1e21_V_per_m2": 2.76, "asymmetry": 0.36}, "C13": {"Vzz_1e21_V_per_m2": 2.2, "asymmetry": 0.42}, "C14": {"Vzz_1e21_V_per_m2": 3.35, "asymmetry": 0.27}, "C15": {"Vzz_1e21_V_per_m2": 2.44, "asymmetry": 0.94}, "C16": {"Vzz_1e21_V_per_m2": 2.46, "asymmetry": 0.33}, "C17": {"Vzz_1e21_V_per_m2": -3.53, "asymmetry": 0.41}, "C18": {"Vzz_1e21_V_per_m2": -3.98, "asymmetry": 0.03}, "C19": {"Vzz_1e21_V_per_m2": -2.66, "asymmetry": 0.76}, "C20": {"Vzz_1e21_V_per_m2": 2.14, "asymmetry": 0.51}, "C21": {"Vzz_1e21_V_per_m2": 3.92, "asymmetry": 0.4}, "H1": {"Vzz_1e21_V_per_m2": 2.82, "asymmetry": 0.07, "isotope": "2H", "quadrupole_coupling_size_MHz": 0.195, "highest_NQR_line_MHz": 0.15}, "H2": {"Vzz_1e21_V_per_m2": 2.91, "asymmetry": 0.06, "isotope": "2H", "quadrupole_coupling_size_MHz": 0.201, "highest_NQR_line_MHz": 0.154}, "H3": {"Vzz_1e21_V_per_m2": 2.91, "asymmetry": 0.06, "isotope": "2H", "quadrupole_coupling_size_MHz": 0.201, "highest_NQR_line_MHz": 0.154}, "H4": {"Vzz_1e21_V_per_m2": 2.89, "asymmetry": 0.07, "isotope": "2H", "quadrupole_coupling_size_MHz": 0.2, "highest_NQR_line_MHz": 0.153}, "H5": {"Vzz_1e21_V_per_m2": 2.68, "asymmetry": 0.1, "isotope": "2H", "quadrupole_coupling_size_MHz": 0.185, "highest_NQR_line_MHz": 0.144}, "H6": {"Vzz_1e21_V_per_m2": 1.68, "asymmetry": 0.33, "isotope": "2H", "quadrupole_coupling_size_MHz": 0.116, "highest_NQR_line_MHz": 0.097}, "H7": {"Vzz_1e21_V_per_m2": 2.75, "asymmetry": 0.09, "isotope": "2H", "quadrupole_coupling_size_MHz": 0.19, "highest_NQR_line_MHz": 0.147}, "H8": {"Vzz_1e21_V_per_m2": 2.87, "asymmetry": 0.07, "isotope": "2H", "quadrupole_coupling_size_MHz": 0.198, "highest_NQR_line_MHz": 0.152}, "H9": {"Vzz_1e21_V_per_m2": 2.92, "asymmetry": 0.06, "isotope": "2H", "quadrupole_coupling_size_MHz": 0.202, "highest_NQR_line_MHz": 0.155}, "H10": {"Vzz_1e21_V_per_m2": 2.9, "asymmetry": 0.06, "isotope": "2H", "quadrupole_coupling_size_MHz": 0.201, "highest_NQR_line_MHz": 0.153}, "H11": {"Vzz_1e21_V_per_m2": 2.64, "asymmetry": 0.08, "isotope": "2H", "quadrupole_coupling_size_MHz": 0.182, "highest_NQR_line_MHz": 0.141}, "H12": {"Vzz_1e21_V_per_m2": 2.93, "asymmetry": 0.07, "isotope": "2H", "quadrupole_coupling_size_MHz": 0.202, "highest_NQR_line_MHz": 0.156}, "O1": {"Vzz_1e21_V_per_m2": 15.2, "asymmetry": 0.08, "isotope": "17O", "quadrupole_coupling_size_MHz": 9.39, "highest_NQR_line_MHz": 2.81}, "O2": {"Vzz_1e21_V_per_m2": 12.6, "asymmetry": 0.21, "isotope": "17O", "quadrupole_coupling_size_MHz": 7.77, "highest_NQR_line_MHz": 2.31}, "O3": {"Vzz_1e21_V_per_m2": -14.4, "asymmetry": 0.14, "isotope": "17O", "quadrupole_coupling_size_MHz": 8.94, "highest_NQR_line_MHz": 2.67}, "N": {"Vzz_1e21_V_per_m2": -7.14, "asymmetry": 0.24, "Vzz_axis": "at 55° to its shortest bond (to C)", "isotope": "14N", "quadrupole_coupling_size_MHz": 3.53, "highest_NQR_line_MHz": 2.85}, "F1": {"Vzz_1e21_V_per_m2": 27.3, "asymmetry": 0.04}, "F2": {"Vzz_1e21_V_per_m2": 27.3, "asymmetry": 0.04}, "F3": {"Vzz_1e21_V_per_m2": 27.4, "asymmetry": 0.03}}}, "ground_state": {"method": "r²SCAN+rVV10", "program": "dft", "energy_above_hull_meV_per_atom": 278, "magnetic_order": "none"}, "notes_on_the_results": {"notes": ["By Löwdin's projections, N's p orbital along the axis of Vzz holds 1.53 electrons, and the two across it 1.21 each on average. These counts move charge from anions to cations, so they compare only between sites with like neighbours, and to about 0.03 electron. In our tests such counts followed large changes of a gradient, but not always those of about 10%.", "Where the asymmetry is near 1, Vzz's sign and axis say little.", "The remaining notes are on the crystal's structure and ground state.", "Its volume ends 6% smaller than in the measured structure from which it began. The calculation leaves out thermal and zero-point expansion.", "In our tests on crystals of molecules, so narrow a gap in r²SCAN+rVV10 was typically 25 to 40% narrower than HSE06's, which may itself be too narrow."]}, "run_times": {"this_property": ["r²SCAN+rVV10 single point with electric field gradients (80 atoms, 54 k-points): 45 s on 16 vCPUs (Intel Xeon).", "r²SCAN+rVV10 single point (80 atoms, 54 k-points): 1.8 min on 16 vCPUs (Intel Xeon).", "Together these used 41 vCPU-minutes."]}}